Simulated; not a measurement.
{"formula": "BaTe3", "space_group": "P-42_1m", "property": "self-trapping of a carrier as a small polaron", "of": {"carrier": "electron"}, "method": {"name": "r²SCAN+rVV10 supercell at one k-point, searched from several distortions in PBEsol, with the carrier's self-interaction avoided by taking its energy from an orbital of the distorted, neutral cell and its forces from a run with a twentieth of it, and corrected for the cell's size", "program": "VASP 6.6.1, with our DFT code for the permittivities, and pydefect 0.10.1 for the correction", "known_error": "In 34 cases in oxides and halides, of which only three were free holes, it agreed with measurement on whether a carrier traps itself."}, "notes": ["A starting distortion around a single atom was calculated for Ba, and for no other element.", "The values leave out spin–orbit coupling.", "The remaining notes are on the crystal's structure and ground state.", "Without spin–orbit coupling, a narrow gap in r²SCAN+rVV10 of a compound of Sb, Te, Hg or Tl can be too wide as well as too narrow."], "values": {"trapping_energy_eV": 0.0}, "structure": {"cell": {"a": 7.967, "c": 4.415}, "sites": [["Ba", "2a", 0, 0, 0], ["Te", "2c", 0, 0.5, 0.1175], ["Te", "4e", 0.2001, 0.7001, 0.4961]], "relaxed_in": "r²SCAN+rVV10", "starting_structure": "a calculated one from the Materials Project"}, "ground_state": {"method": "r²SCAN+rVV10", "program": "our DFT code", "energy_above_hull_meV_per_atom": 0, "magnetic_order": "none"}, "notes_on_the_results": {"notes": ["The supercell has 48 atoms, and its images lie 11.3 Å apart. In that cell, at one mean-value k-point, away from Γ, VASP relaxed three starting distortions with PBEsol, and then with r²SCAN+rVV10 the lowest that stayed localised and the likeliest that didn't. In r²SCAN+rVV10, at that k-point, the undistorted cell's lowest empty orbital is 95% on Te, counting only what lies within spheres about the atoms, which would miss much of it if it is s-like. The electron's level is the energy of the lowest empty orbital of the distorted, neutral cell.", "A localised electron is only metastable, and costs 0.14 eV more than a free one at the conduction-band bottom. So the trapping energy is given as 0. Its level lies 0.31 eV below that edge, and the distortion costs 0.45 eV.", "The carrier is shared by two Te that were already bonded, and hold 30% and 28% of its orbital. Their bond lengthens from 2.80 to 3.14 Å. The first Te's 4 bonds to Ba, of 3.99 to 4.04 Å, shorten by between 0.00 and 0.21 Å.", "These energies already include pydefect's correction for the cell's small size, mostly for the ions' polarisation beyond it. It lowers the electron's energy by 0.08 eV and deepens its level by 0.16 eV, but those parts depend on the supercell, and only the totals belong to the crystal. The correction uses a high-frequency permittivity of 10.6 to 12.6 by axis, and a static permittivity of 20 to 25 by axis."]}, "run_times": {"this_property": ["Our DFT code, r²SCAN single point, 2 runs (8 atoms): 7 s (45 k-points) and 15 s (160 k-points) on 4 vCPUs (AMD EPYC).", "Our DFT code, r²SCAN single point with band energies, 4 runs (8 atoms, 45 k-points): from 9 s (bands at 13 k-points) to 17 s (bands at 41 k-points) on 4 vCPUs (AMD EPYC), summing to 56 s.", "Our DFT code, r²SCAN DFPT Γ-point phonons, permittivity and Born charges with their ground state (8 atoms, 80 k-points, further k-points of its own for the field's response): 3.0 min on 4 vCPUs (Intel Xeon 6975P-C).", "pydefect, finite-size charge corrections, 4 runs: 4 to 7 s each on 4 vCPUs (AMD EPYC), summing to 20 s."]}}